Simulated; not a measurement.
{"formula": "CuSn(PO4)2", "space_group": "P2_1/m", "property": "orbital make-up of the electronic states", "method": {"name": "r²SCAN+U (U = 3 eV on Cu), with Löwdin's projections of the states", "program": "our DFT code", "known_error": "In our tests on eleven compounds of Cr to Ni, VASP's U, which acts on other orbitals than our DFT code's, gave the d states 1 to 9 points more of the valence edge, in one made the lowest empty state another band's, and moved the d states' centre up by up to 0.4 eV and the anion's p down by up to 0.6 in the five where those were compared, while another choice of orbitals often changes a share by 10 to 60% of itself."}, "notes": ["Our DFT code projects the states on free atoms' orbitals, made orthogonal by Löwdin's method, and our own script averages over energy, so counts and shares are approximate.", "A shell's centre is the mean energy of the middle 80% of its filled states, over all its element's atoms, and its marks are the means around their 10% and 90% points. Its count includes its share of the bonds, so a formally empty shell has one too.", "What a shell has below the lowest energy that is counted, as in the 2s bands of N, O and F, is left out, so its count can be short.", "Energies are from the valence-band top, and states are counted down to −12 eV, or −17 for Sn 5s. A shell may have gaps between its marks, so its centre is a mean and needn't be a level. Weight in a distant band can pull a mark far out, and the centre too.", "The U lowers the filled states of the shell that it acts on and raises the empty ones, so these figures depend on its size.", "The shares of the highest filled and the lowest empty state are means over any states that are degenerate with them. Those within 0.3 eV can differ, since a flatter band nearby can outweigh that state.", "The rest of the states lies in shells that aren't named, such as most elements' outer s, or in no orbital, as between the atoms. Most metals' empty p shells aren't projected on, so their neighbours' counts and shares take in part of that weight.", "These states are calculated without spin–orbit coupling, which would split Sn 5p.", "The remaining notes are on the crystal's structure and ground state.", "In our tests on ten oxides and oxychlorides of divalent Cu, the gap in r²SCAN with a U missed measured ones by 0.4 eV on average, and was from 1.0 too narrow to 0.4 too wide.", "r²SCAN+U can choose the wrong magnetic order, or give one to a crystal that really has none."], "caution": "The crystal's structure or ground state is in some doubt; see the notes after the results.", "structure": {"cell": {"a": 4.897, "b": 5.967, "c": 9.821, "beta": 92.48}, "sites": [["Cu", "2e", 0.1136, 0.25, 0.2112], ["Sn", "2e", 0.4346, 0.25, 0.7186], ["P", "2e", 0.616, 0.25, 0.4061], ["P", "2e", 0.8877, 0.25, 0.909], ["O", "2e", 0.1899, 0.25, 0.8771], ["O", "2e", 0.3091, 0.25, 0.3809], ["O", "2e", 0.6829, 0.25, 0.5607], ["O", "2e", 0.8579, 0.25, 0.0605], ["O", "4f", 0.2732, 0.5535, 0.1647], ["O", "4f", 0.2456, 0.543, 0.6588]], "relaxed_in": "r²SCAN+U (U = 3 eV on Cu)", "starting_structure": "a calculated one from the Materials Project"}, "values": {"filled_shells": {"Cu 3d": {"electrons_per_atom": 9.2, "centre_eV": -2.83, "lower_mark_eV": -5.2, "upper_mark_eV": -0.9}, "Sn 5s": {"electrons_per_atom": 0.6, "centre_eV": -8.01, "lower_mark_eV": -9.5, "upper_mark_eV": -4.4}, "Sn 5p": {"electrons_per_atom": 0.9, "centre_eV": -5.41, "lower_mark_eV": -8.1, "upper_mark_eV": -2.6}, "P 3p": {"electrons_per_atom": 1.1, "centre_eV": -5.2, "lower_mark_eV": -6.7, "upper_mark_eV": -2.6}, "O 2p": {"electrons_per_atom": 5.0, "centre_eV": -3.0, "lower_mark_eV": -6.8, "upper_mark_eV": -0.6}}, "shares_within_0.3_eV_of_the_valence_band_top_percent": {"O 2p": 82, "Cu 3d": 15, "the rest": 2}, "shares_within_0.3_eV_of_the_conduction_band_bottom_percent": {"Cu 3d": 71, "O 2p": 20, "P 3p": 1, "Sn 5s": 1, "the rest": 7}, "shares_of_the_highest_filled_state_percent": {"O 2p": 78, "Cu 3d": 19, "the rest": 3}, "shares_of_the_lowest_empty_state_percent": {"Cu 3d": 72, "O 2p": 18, "P 3p": 1, "the rest": 7}}, "ground_state": {"method": "r²SCAN+U", "program": "our DFT code", "energy_above_hull_meV_per_atom": 28, "magnetic_order": "antiferromagnetic"}, "notes_on_the_results": {"notes": ["The remaining notes are on the crystal's structure and ground state.", "The electrons with a U may settle in several states, and this is the lowest that a search found in this cell."]}, "run_times": {"this_property": ["Our DFT code, r²SCAN+U single point with density of states (48 atoms, 45 k-points, 360-point k-mesh for the density of states, spin-polarised): 6.8 min on 16 vCPUs (AMD EPYC)."]}}